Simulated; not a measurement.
{"formula": "Mg2Pd5Zn5", "space_group": "C2/m", "property": "Bader charges", "method": {"name": "r²SCAN, with Bader's analysis of the density", "program": "our DFT code", "known_error": "In our tests on over 100 crystals, our DFT code's and VASP's mean charges of an element differed by 0.01 e in the median, and by about 0.3 e at most, in perchlorates, where our DFT code's match a calculation with all the electrons."}, "notes": ["Sites are numbered by element in the order of the structure's list, and are given only where an element's atoms differ by 0.05 e or more.", "A Bader charge is not an oxidation state: in a salt it's usually smaller, and in an alloy it also counts how the atoms share the space.", "Our own script averages the atoms' charges, and gives any maximum of the density on a bond between two like atoms of a non-metal or metalloid to those atoms.", "Electrons between the atoms, as in an electride, count as an atom's unless the density has a maximum there."], "structure": {"cell": {"a": 12.786, "b": 3.337, "c": 9.209, "beta": 115.57}, "sites": [["Mg", "4i", 0.3379, 0, 0.9917], ["Pd", "2a", 0, 0, 0], ["Pd", "4i", 0.0973, 0, 0.7551], ["Pd", "4i", 0.1513, 0, 0.4797], ["Zn", "2d", 0, 0.5, 0.5], ["Zn", "4i", 0.2531, 0, 0.2827], ["Zn", "4i", 0.4316, 0, 0.7551]], "relaxed_in": "r²SCAN", "starting_structure": "a calculated one from the Alexandria database"}, "values": {"mean_charges_e": {"Mg": 1.56, "Pd": -0.86, "Zn": 0.24}, "charges_of_unlike_sites_e": {"Pd1": -1.21, "Pd2": -1.06, "Pd3": -0.48, "Zn1": 0.47, "Zn2": 0.08, "Zn3": 0.27}, "mean_basin_volumes_Å3": {"Mg": 5.7, "Pd": 19.8, "Zn": 13.3}}, "ground_state": {"method": "r²SCAN", "program": "our DFT code", "energy_above_hull_meV_per_atom": 73, "magnetic_order": "none"}, "run_times": {"this_property": ["Our DFT code, r²SCAN single point with Bader charges (12 atoms, 480 k-points): 15 s on 16 vCPUs (AMD EPYC)."]}}